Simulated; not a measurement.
{"formula": "Li2CeMgSe4", "space_group": "P2/m", "property": "orbital make-up of the electronic states", "method": {"name": "r²SCAN, with Löwdin's projections of the states", "program": "our DFT code", "known_error": "In our tests on 61 crystals, our DFT code and VASP agreed within 0.05 eV on a centre and 1 point on a share nine times in ten, but another choice of orbitals often changes a share by 10 to 60% of itself, and typically moves a centre by 0.1 eV, or by 0.3 for an early metal's d and 0.7 for a metal's p."}, "notes": ["Our DFT code projects the states on free atoms' orbitals, made orthogonal by Löwdin's method, and our own script averages over energy, so counts and shares are approximate.", "A shell's centre is the mean energy of the middle 80% of its filled states, over all its element's atoms, and its marks are the means around their 10% and 90% points. Its count includes its share of the bonds, so a formally empty shell has one too.", "Energies are from the valence-band top, and states are counted down to −12 eV, or −17 for Ce 5d and Se 4p. A shell may have gaps between its marks, so its centre is a mean and needn't be a level. Weight in a distant band can pull a mark far out, and the centre too.", "The shares of the highest filled and the lowest empty state are means over any states that are degenerate with them. Those within 0.3 eV can differ, since a flatter band nearby can outweigh that state.", "The rest of the states lies in shells that aren't named, such as most elements' outer s, or in no orbital, as between the atoms. Most metals' empty p shells aren't projected on, so their neighbours' counts and shares take in part of that weight.", "The d shell of Ce is wide enough to take in part of the neighbours' states, so its weight in the filled states can be too high.", "These states are calculated without spin–orbit coupling, which would split Ce 4f and Se 4p.", "The remaining notes are on the crystal's structure and ground state.", "r²SCAN leaves the 4f electron of trivalent Ce at the Fermi level, which can make an insulator a metal. A partly filled 4f shell has several states in r²SCAN, and a calculation can end in one that is up to 0.1 eV per atom above the lowest."], "caution": "The crystal's structure or ground state is in some doubt; see the notes after the results.", "values": {"filled_shells": {"Ce 5d": {"electrons_per_atom": 2.2, "centre_eV": null, "lower_mark_eV": null, "upper_mark_eV": -1.0}, "Ce 4f": {"electrons_per_atom": 1.0, "centre_eV": -0.75, "lower_mark_eV": -1.9, "upper_mark_eV": -0.3}, "Se 4p": {"electrons_per_atom": 4.9, "centre_eV": -1.6, "lower_mark_eV": -3.1, "upper_mark_eV": -0.4}}, "shares_within_0.3_eV_of_the_valence_band_top_percent": {"Se 4p": 86, "Ce 4f": 10, "Ce 5d": 2, "the rest": 2}, "shares_within_0.3_eV_of_the_conduction_band_bottom_percent": {"Ce 4f": 97, "Se 4p": 2, "Ce 5d": 1}, "shares_of_the_highest_filled_state_percent": {"Se 4p": 89, "Ce 4f": 10, "the rest": 1}, "shares_of_the_lowest_empty_state_percent": {"Ce 4f": 99}}, "structure": {"cell": {"a": 6.824, "b": 4.065, "c": 6.819, "beta": 109.16}, "sites": [["Li", "1a", 0, 0, 0], ["Li", "1f", 0, 0.5, 0.5], ["Ce", "1e", 0.5, 0.5, 0], ["Mg", "1g", 0.5, 0, 0.5], ["Se", "2m", 0.2457, 0, 0.7454], ["Se", "2n", 0.2578, 0.5, 0.2612]], "relaxed_in": "r²SCAN", "starting_structure": "a calculated one from the Alexandria database"}, "ground_state": {"method": "r²SCAN", "program": "our DFT code", "energy_above_hull_meV_per_atom": 37, "magnetic_order": "none"}, "notes_on_the_results": {"notes": ["Part of Ce 5d lies far down, among the s bands, which pull its lower mark down to −11.5 eV, and can pull its centre too, which comes out at −3.13 eV, so neither is given as a value.", "The remaining notes are on the crystal's structure and ground state.", "At its size, the gap in r²SCAN is typically 20 to 40% too narrow, by our tests, and can be under half the real one.", "Its Ce comes out tetravalent, with no moment, which is doubtful in a compound without N, O, F or Cl: in our tests Ce was trivalent in all 30 such compounds that had a gap and a measured structure, though most of their formulas ask for that. So the real crystal, if it exists, may have moments on Ce, and then a narrower gap or none, whatever the method's usual error."]}, "run_times": {"this_property": ["Our DFT code, r²SCAN single point with density of states (8 atoms, 175 k-points, 1,134-point k-mesh for the density of states): 29 s on 16 vCPUs (Intel Xeon)."]}}